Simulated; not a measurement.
{"formula": "AlN", "space_group": "P6_3mc", "property": "point defect", "of": {"defect": "P on Al's site"}, "method": {"name": "HSE06 supercell at one k-point, with the atoms relaxed from where r²SCAN left them after a search in PBEsol, and corrected for its size, with r²SCAN's changes of energy in a larger supercell of 156 atoms", "program": "VASP 6.6.1, with our DFT code for the band gap and the permittivities, and pydefect 0.10.1 for the correction", "known_error": "This sort of defect wasn't checked systematically, but donors' levels deeper than 0.1 eV were 0.3 eV from measured ones on average, and anion vacancies' 0.5 eV; those tests had no larger supercell and no relaxation in the hybrid. This method failed a later check on impurities of many sorts, though it would have passed without the cases in Ge. It missed 11 of 52 measured levels, and we allowed at most a fifth. With each missed one put at a band edge, it was off by 17% of the gap on average, and a guess of mid-gap by 24%. That leaves out 54 more, which it hadn't settled or hadn't been run for. Of the 33 in hosts other than Ge it missed 2, and was off by 9%, against that guess's 24%."}, "notes": ["Charges from +2 to −4 were calculated, in a supercell of 64 atoms whose images lie 9.6 Å apart. There, at one mean-value k-point, away from Γ, VASP relaxed 27 defect structures with PBEsol, and then, with r²SCAN, the best at each charge that the defect held. A relaxation stops, often at its first step in the second functional, once it is predicted to gain under 4 meV more in the first or 8 meV in the second, and that gain is counted. One that runs out of steps may have up to 50 meV left. The size correction (after Kumagai and Oba) uses a static permittivity of 7.7 to 9.1 by axis.", "Only the nearest neighbours are listed, so longer bonds may be left out.", "The remaining notes are on the crystal's structure and ground state.", "The gap in r²SCAN is typically 20 to 30% too narrow, by our tests."], "caution": "Some of these results are doubtful; see the notes after them.", "structure": {"cell": {"a": 3.107, "c": 4.979}, "sites": [["Al", "2b", "1/3", "2/3", 0], ["N", "2b", "1/3", "2/3", 0.3816]], "relaxed_in": "r²SCAN", "starting_structure": "a measured one from the Crystallography Open Database"}, "values": {"host_band_gap_eV": 5.6, "stable_charges": [2, 0, -2, -4], "transition_levels": [{"charges": "+2/0", "above_valence_band_eV": 4.03, "below_conduction_band_eV": 1.57}, {"charges": "0/-2", "above_valence_band_eV": 4.75, "below_conduction_band_eV": 0.85}, {"charges": "-2/-4", "above_valence_band_eV": 5.57, "below_conduction_band_eV": 0.03}]}, "ground_state": {"method": "r²SCAN", "program": "our DFT code", "energy_above_hull_meV_per_atom": 0, "magnetic_order": "none"}, "notes_on_the_results": {"notes": ["VASP then relaxed the perfect cell and seven of the defect's structures in HSE06, on the same lattice. The perfect cell's atoms hardly moved. The valence-band top is the perfect cell's highest level, moved by r²SCAN's step from its k-point to the true top, and the gap of 5.6 eV is HSE06's by our DFT code.", "With r²SCAN, VASP also relaxed the states that are stable or nearly so in a larger supercell, of 156 atoms whose images lie 12.3 Å apart, and corrected them likewise. That changed their energies by −0.04 eV at +2, −0.03 eV at +1, +0.16 eV at 0, +0.12 eV at −1, +0.15 eV at −2, +0.14 eV at −3 and +0.27 eV at −4. HSE06 wasn't run in that cell, and its energies at those charges are given the same changes.", "As the Fermi level rises through the gap, the defect's charge goes from +2 to 0, then −2, then −4. (+2/0) lies 4.03 eV above the valence-band top and 1.57 eV below the conduction-band bottom. It takes more than one electron at once (negative U), and there the charge +1 lies 0.82 eV higher. (0/−2) lies 4.75 eV above the valence-band top and 0.85 eV below the conduction-band bottom. It takes more than one electron at once (negative U), and there the charge −1 lies 0.20 eV higher. (−2/−4) lies 5.57 eV above the valence-band top and 0.03 eV below the conduction-band bottom. It takes more than one electron at once (negative U), and there the charge −3 lies 0.12 eV higher.", "Counting from the valence-band top, the study from r²SCAN's energies, in the same gap, has (+2/0) at 4.08 eV; (0/−2) at 4.80 eV.", "At a charge of +2, it has 4 N at 1.69 Å, where Al had 4 N at 1.89 Å. At a charge of 0, it has 3 N at 1.77 Å, where Al had 4 N at 1.89 Å (of which 1 N is now 2.82 Å away), and one N atom has moved 0.8 Å away from the defect's site. At a charge of −2, it has 2 N at 1.83 Å, where Al had 4 N at 1.89 Å (of which 2 N are now 2.64 to 2.86 Å away), and lies 0.6 Å off the site, and one N atom has moved 0.8 Å away from the defect's site. At a charge of −4, it has 1 N at 1.88 Å, where Al had 4 N at 1.89 Å (of which 3 N are now 2.43 to 2.90 Å away), and lies 0.8 Å off the site, and one N atom has moved 0.8 Å away from the defect's site.", "The defect's own relaxation in HSE06 gained 0.01 eV at +2, 0.01 eV at +1, 0.00 eV at 0, 0.01 eV at −1, 0.01 eV at −2, 0.02 eV at −3 and 0.00 eV at −4.", "The following capture's numbers are only for information, and aren't settled, since one of its two states isn't counted as stable. At a charge of −2 the defect can capture a hole from the valence-band top, which frees 4.54 eV. The atoms then move, by 1.5 amu^½ Å in mass-weighted distance, and give 0.86 eV to phonons, so the emission peaks at 3.68 eV. Of that relaxation, 0.22 eV is the correction for the cell's size, mostly for the ions' polarisation beyond it. The motion and its forces are only those within the cell. By the forces that set off that motion, the phonons' mean energy is 72 meV, and so the Huang–Rhys factor is 12. That makes the band 0.59 eV wide at half its height in the cold, and 0.62 eV at 300 K. The two states' parabolas cross 3.9 eV up, which is the classical barrier to capture without light. Any error in HSE06's gap passes into these energies. This capture is at the level (−1/−2), 4.54 eV above the valence-band top and 1.05 eV below the conduction-band bottom. That isn't among the levels above, since the state at a charge of −1 misses being stable by 0.20 eV where it comes nearest. In that state, with one unpaired electron and 76% of the atoms' spin on one P and one N, it has 2 N at 1.76 Å, where Al had 4 N at 1.89 Å (of which 2 N are now 2.50 to 2.68 Å away), and lies 0.5 Å off the site, and one N atom has moved 0.8 Å away from the defect's site.", "That near the conduction-band bottom, and at so high a charge, (−2/−4) may not lie in the gap at all, given the error of the correction for the cell's size.", "HSE06 often makes so wide a gap too narrow, by a few tenths of an eV or, in the widest, by over 2 eV, so levels may lie further from one edge or both than is given, and one just inside the true gap may be missed.", "The functionals r²SCAN, HSE06 and DD-RSH-CAM agree that this defect can turn positive (a donor level) or negative (an acceptor level), but not on its charges: in r²SCAN it is stable at a charge of +2, 0 and −2; in HSE06 and DD-RSH-CAM at +2, 0, −2 and −4. A level counts here however deep it is, and needn't dope the crystal. Further charges may be stable in DD-RSH-CAM. Of the levels that can be compared, (0/−2) differs most: r²SCAN, HSE06 and DD-RSH-CAM put it 86%, 85% and 83% of the way up their gaps, and differ by 3% of the gap. These results aren't independent: each hybrid starts from r²SCAN's structures and spins and tries no other charge, and r²SCAN takes HSE06's band edges.", "Across a series of dopants on Al's site in this crystal, r²SCAN, HSE06 and DD-RSH-CAM mostly agree on the trend of the levels that all three give as values. Among 11 dopants, 52 pairs of those levels have the same charges and lie at least 5% of the gap apart in some functional, and all three put 49 of these pairs in the same order. That leaves out any level that one of them doesn't settle, on which they may agree less. On whether a dopant can turn positive, negative, both or neither anywhere in the gap, they agree for 10 of the 13 whose stable charges all three give.", "The remaining notes are on the crystal's structure and ground state.", "Only estimates put some other structures of this formula higher, so one may still be lower. They rest partly on a stored DFT result in our DFT code's r²SCAN, and partly on structures that a learned potential relaxed, and DFT didn't."]}, "run_times": {"this_property": ["Our DFT code, r²SCAN single point (4 atoms, 320 k-points): 4 s on 4 vCPUs (AMD EPYC).", "Our DFT code, HSE06 single point (4 atoms, 144 k-points): 3 s on 16 vCPUs (AMD EPYC).", "Our DFT code, r²SCAN single point with band energies (4 atoms, 600 k-points, bands at 4 k-points): 4 s on 4 vCPUs (AMD EPYC).", "Our DFT code, r²SCAN DFPT Γ-point phonons, permittivity and Born charges with their ground state (4 atoms, 320 k-points, further k-points of its own for the field's response): 8 s on 4 vCPUs (Intel Xeon).", "pydefect, finite-size charge corrections, 42 runs: 2 to 5 s each on 4 vCPUs, summing to 98 s.", "Its runs, timed or not, include those on the perfect crystal, and the semilocal search for the defect's structures."]}}